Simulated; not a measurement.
{"property": "charge levels of a point defect", "host": "zinc-blende BAs", "formula": "BAs", "space_group": "F-43m", "defect": "C on a site of As", "symbol": "C_As", "method": "The defects' values and the gaps are calculated by DFT, and not measured. The main ones are the hybrid HSE06's, with r²SCAN's beside them where those were obtained. The program is the DFT code, a plane-wave PAW code, at 420 eV, with one mean-value k-point in each supercell. In every functional the cell is held at r²SCAN's lattice, and the host's sites and the distances between them are r²SCAN's. At each charge r²SCAN relaxed many starts in the small cell (sites, bonds made or broken, spins and random moves), and the best of those in the main cell. HSE06 then relaxed the best few at the charges that might be stable, with further starts where a carrier might settle on one atom. In the main cell the lowest states' energies add r²SCAN's change from that k-point to a 2×2×2 mesh. Charged cells have Kumagai and Oba's correction (Phys. Rev. B 89, 195205), by our own code, with the static permittivity. Band edges are the perfect crystal's in the same functional, a hybrid's from a coarse mesh plus r²SCAN's change to a fine one, and they aren't shifted to the measured gap. As a check of the size, r²SCAN's lowest structures were relaxed again in the large cell. There is no spin–orbit coupling, dispersion term or vibrational energy. Each run's spin is collinear and fixed. Open shells with no net spin were tried only on dangling bonds in a covalent crystal, or where some moments had turned over by themselves. Holes on separate anions were mostly tried only with parallel spins, so their net spin is undecided.", "known_error": "Against 60 measured levels of pairs, most of them in Si and none a deep one in an oxide, this method's HSE06 missed by 0.09 eV on average and by at most 0.42, so close levels or spins may be in the wrong order, and 14 of the 60 came out metastable or at or beyond a band's edge. Against 18 measured binding energies HSE06 missed by 0.21 eV on average and by at most 0.74, nearly always binding too strongly. Other functionals' values weren't checked against measurements. Levels in wide-gap oxides and nitrides are probably less sure, since they move with the share of exact exchange. The large cell moved about 95% of r²SCAN's levels and bindings by 0.09 eV or less, though it tends to move a layered host's further. Searching 61 defects again, with three times the random moves, found a lower state in HSE06 for 5 of them, by 0.2 to 0.5 eV, and at 7 of 183 stable charges.", "definitions": "Each charge has the lowest sites, shape and spin that were found for it, so a level may join states on unlike sites. Levels are thermodynamic. Stable charges, structures and unlabelled values are HSE06's. A level at or just beyond an edge is of a localised state, and may lie inside the real gap, above all where HSE06's is too narrow. Another functional's values are for the same charges, from its own valence band, and may lie outside its own gap. They're left out where no such state was obtained in it, or its lowest isn't counted. A state isn't counted if a carrier has over 30% of its weight spread on the far half of the atoms, so shallow, hydrogen-like levels are missing, and such a donor or acceptor shows as charged across the gap. Nor is one in which the host breaks down at an extreme charge, by joining its anions with more holes than the parts bring or by further atoms leaving their sites, though most that have a milder charge's shape do count, as do most pairs with v_O at +2. Such states weren't searched in full. A state's energy is its cell's less the perfect cell's, with its electrons exchanged at the valence band's top and no reservoir for its atoms. Its nearest atoms are in Å from its middle. An atom's moment is the spin in its share of the cell, which can be a neighbour's dangling bond's. A small v is a vacancy.", "notes_with_values_in_HSE06_unless_they_name_another_method": [], "band_gap_eV": {"HSE06": 1.83, "r2SCAN": 1.38}, "stable_charges_in_HSE06": [-1], "charge_transition_levels": [], "states": [{"method": "HSE06, with r²SCAN's change to the finer mesh in its energy", "charge": -1, "stable_for_fermi_levels_eV": [0.0, 1.83], "net_spin_μB": 0, "structure": "One C lies on a 4-fold site of As, with 4 B at 1.72 Å.", "energy_eV": {"HSE06": 4608.925}, "of_which_Kumagai_Oba_correction_eV": 0.221, "nearest_atoms": ["C 0.00 0.00 0.00", "B -0.99 1.00 0.99", "B -0.99 -0.99 -1.00", "B 1.00 -0.99 0.99", "B 1.00 1.00 -1.00"]}], "search": {"charges_tried": [-3, -2, -1, 0, 1], "r2SCAN_relaxations_in_the_small_cell": 308, "r2SCAN_relaxations_in_the_main_cell": 14, "HSE06_relaxations": 1}, "host_crystal": {"lattice": "relaxed in r²SCAN", "primitive_cell_Å": ["2.3919 -2.3919 0.0000", "-2.3919 0.0000 -2.3919", "2.3919 2.3919 0.0000"], "atoms_Å": ["B 0.0000 0.0000 0.0000", "As 1.1960 -1.1960 -1.1960"], "static_permittivity_in_r2SCAN_xx_yy_zz": [9.4, 9.4, 9.4], "supercells": {"small": {"atoms": 64, "nearest_image_Å": 9.6}, "main": {"atoms": 216, "nearest_image_Å": 14.4, "matrix": [[-3, 0, 3], [-3, 0, -3], [-3, -6, -3]], "k_point": [0.23, -0.23, -0.25]}, "large": {"atoms": 512, "nearest_image_Å": 19.1}}}, "run_times": ["search of many r²SCAN relaxations, four at a time, in the small cell, 5 runs (64 atoms): 798 to 1,318 s each on 16 vCPUs (AMD EPYC).", "r²SCAN relaxation, in the main cell, 15 runs: 4 to 8 s each on one H100.", "HSE06 band edges, in the primitive cell (2 atoms): 8 s on 32 vCPUs (AMD EPYC).", "r²SCAN band edges, in the primitive cell, 2 runs (2 atoms): 6 to 22 s each on 32 vCPUs (AMD EPYC).", "HSE06 relaxation, in the main cell, 2 runs: 8 to 9 s each on one H100.", "r²SCAN single point, in the main cell on 2×2×2 k-points, 6 runs: 6 to 11 s each on one H100.", "r²SCAN single point, in the main cell: 4 s on one H100.", "r²SCAN relaxation, in the large cell, 2 runs: 9 to 11 s each on one H100."]}